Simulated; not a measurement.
{"formula": "Na2MoReO6", "space_group": "P2_1/c", "property": "magnetic ground state among collinear orders", "method": {"name": "r²SCAN+U (U = 2.7 eV on Mo)", "program": "dft", "known_error": "On oxides and halides with a U in our tests, it told rightly whether a magnet has a net moment or is an antiferromagnet in 158 of 184, missed measured ordered moments by 0.3 μB on average, and gave an order to 10 of 11 that really have none. Its competing phases and elements may have used any of our builds. Put on one zero, their energies agreed within 0.13 meV per atom in nine of ten, but about one magnetic run in fifty ended in another state."}, "notes": ["The moments are spins alone, and a site's is that within a sphere whose radius is about 0.4 of its atom's shortest bond. That holds only a third to three quarters of a 4d or 5d ion's spin.", "A label such as O2 counts that element's sites, in the structure's order.", "The values with spin–orbit coupling rest on a further run, with no atom moved and the spins started along c. All the others leave it out.", "The gap in r²SCAN+U may be too narrow, but a U on Mo or W can also open a gap in a crystal that is really a metal."], "caution": "Some of these results are doubtful; see the notes after them.", "structure": {"cell": {"a": 5.42, "b": 5.47, "c": 9.416, "beta": 125.13}, "sites": [["Na", "4e", 0.2548, 0.0252, 0.75], ["Mo", "2a", 0, 0, 0], ["Re", "2d", 0.5, 0, 0.5], ["O", "4e", 0.1966, 0.0111, 0.2599], ["O", "4e", 0.257, 0.7066, 0.0315], ["O", "4e", 0.3278, 0.2256, 0.0328]], "relaxed_in": "r²SCAN+U (U = 2.7 eV on Mo)", "starting_structure": "a calculated one from the Open Quantum Materials Database"}, "values": {"magnetic_order": "antiferromagnetic", "kind_of_order_is_decided_in_this_method": true, "net_moment_μB_per_formula_unit": 0.0, "site_moments_μB": {"Mo": [1.28, -1.28], "O2": [0.04, -0.04], "O3": [0.04, -0.04]}, "with_spin_orbit": {"sizes_of_spin_moments_μB": {"Mo": 1.27}}, "without_it_on_the_same_k_points": {"sizes_of_spin_moments_μB": {"Mo": 1.28}}, "list_of_orders": [{"order": "spins opposed in none of the Mo–Mo pairs at 5.41 Å and 4/5 at 5.45 Å", "energy_meV_per_magnetic_atom": 0}, {"order": "the ground state's order (spins opposed in all of the Mo–Mo pairs at 5.41 Å and 3/5 at 5.45 Å)", "energy_meV_per_magnetic_atom": 17.2}, {"order": "spins opposed in none of the Mo–Mo pairs at 5.41 Å and 3/5 at 5.45 Å", "energy_meV_per_magnetic_atom": 72}, {"order": "spins opposed in all of the Mo–Mo pairs at 5.41 Å and 2/5 at 5.45 Å", "energy_meV_per_magnetic_atom": 75}]}, "ground_state": {"method": "r²SCAN+U", "program": "dft", "energy_above_hull_meV_per_atom": 4}, "notes_on_the_results": {"notes": ["By their coarse meshes of k-points, the list's energies can be several meV off.", "Spins are opposed in all of the Mo–Mo pairs at 5.42 Å and in half at 5.44 Å. The spins form (110) layers 1.7 Å apart, two up and two down.", "This is the lowest state found from 13 collinear starts. The list's distances and energies, per Mo, are from rougher runs with fewer k-points, on the structure relaxed from parallel spins. With the two compared states relaxed and with the full k-points, this state lies 24 meV per Mo below the state that parallel spins led to. The order that is lowest in the list ends 24 meV per Mo above this one. Some spins of a parallel start turned over by themselves, so there is no relaxed parallel state to compare with. The list leaves out further states, from +44 up. In the list, the states at 0, +72 and +75 are metals.", "In its magnetic order, a distortion shifts atoms by up to 0.01 Å, which is averaged out in the structure that is given.", "A run that starts from free atoms' orbitals, with high parallel spins, ends instead in a metal with moments of 0.2 μB. That lies 10 meV per atom above the lowest state that a search of the orbitals finds, with both on a starting guess that a learned potential had relaxed and DFT hadn't.", "The ground state's band edges weren't searched for again with spin–orbit coupling, so its gap with that may be too wide."]}}